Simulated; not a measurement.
{"formula": "NiGaV3Se8", "space_group": "R3m", "property": "electric field gradients and quadrupole couplings", "method": {"name": "r²SCAN", "program": "our DFT code", "known_error": "In our tests on 74 crystals, none a known magnet or with a U, 83 quadrupole couplings lay typically 10% from the measured ones, but small ones can be far off, and in four salts with nearly degenerate d orbitals Fe's Mössbauer splittings were mostly 1.6 to 3 times too large."}, "notes": ["The gradients are for atoms at rest. Vzz is the tensor's principal value of largest size. A coupling is the size of eQVzz/h, for the isotope's tabulated quadrupole moment Q (Stone, IAEA, INDC(NDS)-0833, 2021). A site's number counts its element's sites in the structure's order.", "The gradient at Ni is less sure than the known error says. In our repeats of gradients over 0.3 × 10²¹ V/m² that passed our other checks, our DFT code's and VASP's sizes differed by over a quarter at 17 of 48 sites of Ni and 12 of 44 of Ir, against 4% of all others.", "The gradients are those of the magnetic state, whose order, uneven filling of the orbitals or slight distortion can give a site a gradient or an asymmetry that the structure's symmetry forbids. Where it makes a site's atoms differ, the largest is given. An NQR line leaves out the hyperfine field of that order, which would split it.", "The remaining notes are on the crystal's structure and ground state.", "r²SCAN's large moments can open a gap in a chalcogenide or pnictide of Fe, Co or Ni that is really a metal, as FeSe is, though a real gap may also be over twice as wide.", "r²SCAN can choose the wrong magnetic order, or give one to a crystal that really has none."], "caution": "Some of these results are doubtful; see the notes after them.", "values": {"sites": {"Ni": {"Vzz_1e21_V_per_m2": 0.8, "asymmetry": 0.0, "isotope": "61Ni", "quadrupole_coupling_size_MHz": 3.12, "highest_NQR_line_MHz": 1.56}, "Ga": {"Vzz_1e21_V_per_m2": 0.33, "asymmetry": 0.0, "Vzz_axis": "along c (towards a neighbouring Se)", "isotope": "69Ga", "quadrupole_coupling_size_MHz": 1.38, "highest_NQR_line_MHz": 0.692}, "V": {"Vzz_1e21_V_per_m2": -1.76, "asymmetry": 0.86, "isotope": "51V", "quadrupole_coupling_size_MHz": 2.21, "highest_NQR_line_MHz": 0.437}, "Se1": {"Vzz_1e21_V_per_m2": 14.6, "asymmetry": 0.0}, "Se2": {"Vzz_1e21_V_per_m2": -6.03, "asymmetry": 0.0}, "Se3": {"Vzz_1e21_V_per_m2": 14.4, "asymmetry": 0.43}, "Se4": {"Vzz_1e21_V_per_m2": 16.2, "asymmetry": 0.5}}}, "structure": {"cell": {"a": 7.232, "c": 17.883}, "sites": [["Ni", "3a", 0, 0, 0], ["Ga", "3a", 0, 0, 0.3799], ["V", "9b", 0.1434, 0.8566, 0.8439], ["Se", "3a", 0, 0, 0.2439], ["Se", "3a", 0, 0, 0.7518], ["Se", "9b", 0.1521, 0.8479, 0.0923], ["Se", "9b", 0.1671, 0.8329, 0.5908]], "relaxed_in": "r²SCAN", "starting_structure": "a calculated one, made by putting other elements into a structure from the Materials Project or the Crystallography Open Database and relaxing it with the learned potential PET-OMat"}, "ground_state": {"method": "r²SCAN", "program": "our DFT code", "energy_above_hull_meV_per_atom": 5, "magnetic_order": "antiferromagnetic", "kind_of_order_is_decided_in_this_method": false}, "notes_on_the_results": {"notes": ["By Löwdin's projections, Ga's p orbital along the axis of Vzz holds 0.58 electrons, and the two across it 0.58 each on average. These counts move charge from anions to cations, so they compare only between sites with like neighbours, and to about 0.03 electron. In our tests an imbalance of under 0.2 electron followed the gradient poorly.", "Where the asymmetry is near 1, Vzz's sign and axis say little.", "The remaining notes are on the crystal's structure and ground state.", "The magnetic order is undecided, since the lowest states are too close to rank with confidence.", "The Ni ions lie on a symmetry axis and, by a rough count from the net moment, may have their d level partly filled, and no run started from a Jahn–Teller distortion that alternates from ion to ion. So r²SCAN could have missed a gap that needs such a distortion, or an order of the orbitals or charges."]}, "run_times": {"this_property": ["Our DFT code, r²SCAN single point with electric field gradients, 2 runs (26 atoms, spin-polarised): 72 s (108 k-points) and 83 s (196 k-points) on 16 vCPUs (AMD EPYC).", "Our DFT code, r²SCAN single point (26 atoms, 200 k-points, spin-polarised): 1.9 min on 16 vCPUs (AMD EPYC).", "Together these used 72 vCPU-minutes."]}}